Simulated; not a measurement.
{"formula": "Y2ScInS6", "space_group": "R3", "property": "point defect", "of": {"defect": "Y vacancy", "site": ["Y", "3a", 0, 0, 0.4954]}, "method": {"name": "HSE06 supercell at one k-point, with the atoms held where r²SCAN left them after a search in PBEsol, and corrected for its size", "program": "VASP 6.6.1, with our DFT code for the band gap and the permittivities, and pydefect 0.10.1 for the correction"}, "notes": ["At a charge of −1 or above, the vacancy's holes can bond the anions around it in many ways. So further starting structures brought those anions together, or moved one towards the empty site. The most promising new structures, if any, were also relaxed in r²SCAN, and count where it finds them clearly lower. A still lower one isn't ruled out.", "The remaining notes are on the crystal's structure and ground state.", "The gap in r²SCAN is typically 20 to 30% too narrow, by our tests."], "caution": "Some of these results are doubtful; see the notes after them.", "structure": {"cell": {"a": 6.731, "c": 17.961}, "sites": [["Y", "3a", 0, 0, 0], ["Y", "3a", 0, 0, 0.4954], ["Sc", "3a", 0, 0, 0.6978], ["In", "3a", 0, 0, 0.2024], ["S", "9b", 0.0415, 0.348, 0.7683], ["S", "9b", 0.0427, 0.684, 0.2684]], "relaxed_in": "r²SCAN", "starting_structure": "a calculated one from the Alexandria database"}, "values": {"host_band_gap_eV": 2.65, "stable_charges": null, "transition_levels": [{"charges": "+3/+1", "above_valence_band_eV": 0.69, "below_conduction_band_eV": 1.95}, {"charges": "+1/-3", "above_valence_band_eV": null, "below_conduction_band_eV": null}]}, "ground_state": {"method": "r²SCAN", "program": "our DFT code", "energy_above_hull_meV_per_atom": 52, "magnetic_order": "none"}, "notes_on_the_results": {"notes": ["Charges from +3 to −3 were calculated, in a supercell of 50 atoms whose images lie 9.8 Å apart. There, at one mean-value k-point, away from Γ, VASP relaxed 54 defect structures with PBEsol, and then, with r²SCAN, the best at each charge that the defect held. A relaxation stops, often at its first step in the second functional, once it is predicted to gain under 4 meV more in the first or 8 meV in the second, and that gain is counted. One that runs out of steps may have up to 50 meV left. The size correction (after Kumagai and Oba) uses a static permittivity of 18 to 20 by axis. Of two sites it is on the one that is lowest at a charge of −3, by 0.16 eV in PBEsol. Its other charges were started only there, and on another site its levels may differ.", "VASP then ran HSE06 on eight of the defect's structures and on the perfect cell, with the atoms held. Those are the states that were stable in r²SCAN or might become so, and the hybrid hasn't tested any other charge. The valence-band top is the perfect cell's highest level, moved by r²SCAN's step from its k-point to the true top, and the gap of 2.6 eV is HSE06's by our DFT code.", "A hybrid can put a charge's structures and spins in another order than r²SCAN does, and tends to favour bonds between anions. So any other one that r²SCAN had relaxed was to be repeated too, if by r²SCAN's differences of energy it would come within 0.2 eV of being stable in HSE06, or within 0.8 eV where it has more such bonds than r²SCAN's choice. None came so near.", "The level (+3/+1) lies 0.69 eV above the valence-band top and 1.95 eV below the conduction-band bottom. It takes more than one electron at once (negative U), and there the charge +2 lies 0.15 eV higher.", "At a charge of −3, its 6 nearest S (at first 2.70 to 2.78 Å away) move about 0.05 Å outwards. At a charge of +1, one S atom nearby moves 2.6 Å, into the empty site, and then has 2 S at 2.07 to 2.10 Å. At a charge of +3, one S atom nearby moves 3.3 Å, into the empty site, and then has 3 S at 2.08 to 2.15 Å.", "At a charge of +3 it has in effect become S on Y's site beside a vacancy of S. No barrier to that change was calculated, so a plain vacancy may persist, with other levels. Only the nearest neighbours are listed, so longer bonds may be left out.", "The study in r²SCAN has these doubts, which the hybrid hasn't tested. With the Fermi level at the valence-band top, In on Y's site and a distant vacancy of In together cost 0.6 eV less, so there this vacancy may turn into such a pair.", "HSE06 often makes so wide a gap too narrow, by a few tenths of an eV or, in the widest, by over 2 eV, so levels may lie further from one edge or both than is given, and one just inside the true gap may be missed.", "Separate calculations, on this crystal or similar ones, suggest that, at a charge of −1, −2 or −3, the vacancy may have a lower structure than this search found, in which an atom of another element has left its own site for the empty one. So the values that this is estimated to change most aren't given, and others may be off by some tenths of an eV. The other values and notes are for the structures that were found, which may persist behind a barrier that wasn't calculated."], "on_the_method": {"known_error": "This sort of defect wasn't checked systematically, but donors' levels deeper than 0.1 eV were 0.3 eV from measured ones on average, and anion vacancies' 0.5 eV."}}, "run_times": {"this_property": ["Our DFT code, r²SCAN single point (10 atoms, 50 k-points): 8 s on 4 vCPUs (Intel Xeon).", "Our DFT code, HSE06 single point with band energies (10 atoms, 50 k-points, bands at 2 k-points): 43 s on 16 vCPUs (AMD EPYC).", "Our DFT code, r²SCAN single point with band energies (10 atoms, 98 k-points, bands at 4 k-points): 13 s on 4 vCPUs (Intel Xeon).", "Our DFT code, r²SCAN DFPT Γ-point phonons, permittivity and Born charges with their ground state (10 atoms, 4×4×4 k-mesh, further k-points of its own for the field's response): 39 s on 16 vCPUs (Intel Xeon).", "pydefect, finite-size charge corrections, 76 runs: 2 to 5 s each on 4 vCPUs, summing to 3.1 min.", "Its runs, timed or not, include those on the perfect crystal, and the semilocal search for the defect's structures."]}}